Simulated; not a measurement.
{"formula": "LaY3(BO3)4", "space_group": "R32", "property": "quasiparticle band gap", "method": {"name": "G₀W₀ from r²SCAN with the DFT code's correction for the incomplete basis and the self-energy's off-diagonal terms, without phonons or spin–orbit coupling, but for the values that name the coupling", "program": "The DFT code, with the basis correction and the off-diagonal terms from", "known_error": "In our tests on 3 compounds of La or Th, G₀W₀ from r²SCAN with the basis correction and the off-diagonal terms missed 3 measured band gaps by 0.4 eV on average (by 7% in the median) and by 0.6 at worst, and was always too wide. Spin–orbit coupling was included in those tests."}, "notes": ["For the gap with spin–orbit coupling, each band edge is moved as the coupling moves it in r²SCAN.", "G₀W₀'s conduction bottom may be another state than r²SCAN's. So any part of the coupling's effect that comes from lowering that bottom, and not from raising the valence top, may not apply.", "Excitons absorb light below this gap: by some tens of meV in a covalent semiconductor, by up to several tenths of an eV in an oxide, and by 1 to 4 eV where molecular ions or separate groups, such as NO₂⁻ or VO₄³⁻, hold them."], "structure": {"cell": {"a": 10.147, "c": 8.536}, "sites": [["La", "3a", 0, 0, 0], ["Y", "9d", 0.5375, 0, 0], ["B", "3b", 0, 0, 0.5], ["B", "9e", 0.4609, 0, 0.5], ["O", "9e", 0.5962, 0, 0.5], ["O", "9e", 0.8646, 0, 0.5], ["O", "18f", 0.0061, 0.2018, 0.1731]], "relaxed_in": "r²SCAN", "starting_structure": "a calculated one from the Alexandria database"}, "values": {"band_gap_eV": 7.43, "gap_type": "direct", "valence_top_at": "Γ", "conduction_bottom_at": "Γ", "least_direct_gap_eV": 7.43, "numerical_error_eV": 0.26, "quasiparticle_weight_at_valence_top": 0.79, "quasiparticle_weight_at_conduction_bottom": 0.85, "gap_between_the_same_states_in_r²SCAN_eV": 5.41, "gap_between_the_same_states_with_bare_exchange_eV": 15.4, "band_gap_with_spin_orbit_eV": 7.36, "least_direct_gap_with_spin_orbit_eV": 7.36}, "ground_state": {"method": "r²SCAN", "program": "dft", "energy_above_hull_meV_per_atom": 45, "band_gap_eV": 4.78, "magnetic_order": "none"}, "notes_on_the_results": {"notes": ["G₀W₀ changes the order of the bands at the bottom's k-point: another state there starts 0.64 eV lower in r²SCAN, but G₀W₀ lifts it further.", "On 32 k-points, with the screening and the empty bands cut off at 100 eV, G₀W₀'s gap is an unconverged 7.02 eV between the two states that form the edges with the basis correction, but before the bands mix. Extrapolating the mesh, from 16 and 32 points, changes that by 0.00 eV. The DFT code's own correction for the incomplete basis, taken from two further runs on that finer mesh, one without it and one with it and with the program's own choice of bands and screening cutoff, changes it by +0.61 eV. The self-energy's off-diagonal terms, which let the bands mix, are from one more run on that mesh, with more bands, and change the gap by −0.21 eV. The numerical error is about ±0.26 eV, mostly from the basis. The basis's share of that error isn't measured for this crystal, but is taken as 40% of the correction, and at least 0.25 eV. That of the mixing is taken as 1% of the gap.", "r²SCAN can mix the empty f levels of La with the d levels, which the off-diagonal terms can undo.", "The weights Z, the gaps between the same states and any remark on the bands' order are for the states before they mix.", "The compact f levels of La converge very slowly with the basis in GW, so where they form a band edge, the gap rests on the DFT code's correction for that basis, and may be off by a few tenths of an eV.", "The quasiparticle equation is linearised, but for the off-diagonal terms' effect, which is the difference between its roots with and without them. The weights Z are from the runs without the basis correction.", "The DFT code gives the quasiparticle levels and their correction for the basis, and our own scripts extrapolate them in k-points and interpolate them onto a denser mesh of k-points."]}, "run_times": {"this_property": ["G₀W₀@r²SCAN quasiparticle energies with their ground state (20 atoms, 16 k-points, 640 bands, 100 eV screening cutoff): 66 s on 4 vCPUs (Intel Xeon).", "G₀W₀@r²SCAN quasiparticle energies with their ground state (20 atoms, 32 k-points, 640 bands, 100 eV screening cutoff): 71 s on 16 vCPUs (Intel Xeon).", "r²SCAN single point with band energies, 2 runs (20 atoms, 54 k-points): 9 s (bands at 1 k-point) and 19 s (bands at 6 k-points) on 4 vCPUs (Intel Xeon).", "G₀W₀@r²SCAN quasiparticle energies without the basis correction, with their ground state (20 atoms, 32 k-points, 640 bands, 100 eV screening cutoff): 2.0 min on 4 vCPUs (Intel Xeon).", "G₀W₀@r²SCAN quasiparticle energies with the basis correction, with their ground state (20 atoms, 32 k-points, 430 bands, 101 eV screening cutoff): 2.0 min on 4 vCPUs (Intel Xeon).", "G₀W₀@r²SCAN quasiparticle energies with the basis correction and off-diagonal terms, with their ground state (20 atoms, 32 k-points, 541 bands, 101 eV screening cutoff): 15 min on 4 vCPUs (Intel Xeon).", "r²SCAN+SOC single point with band energies (20 atoms, 54 k-points, with a search for the band edges over many further k-points): 24 s on 16 vCPUs (Intel Xeon).", "Together these used 1.8 vCPU-hours."]}}